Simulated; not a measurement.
{"formula": "CaV2O6", "space_group": "C2/m", "property": "vacancy", "of": {"defect": "O vacancy", "site": ["O", "4i", 0.0903, 0, 0.7284], "charge": 0}, "method": {"name": "r²SCAN supercell, relaxed in a fixed cell", "program": "dft", "known_error": "In 25 pure metals the vacancy's energy was 0.3 eV from the measured one on average and up to 1.1 eV off, and O's in twelve oxides 0.8 eV and up to 1.9; no alloy or metallic compound was checked, and of magnetic compounds only two oxides, whose O vacancies were 0.3 and 0.9 eV too high."}, "notes": ["It is in a supercell of 72 atoms that repeats every 10.2 Å.", "In the compound the chemical potential of O is at most its element's, and wherever it is lower, the vacancy costs less by as much.", "Only the neutral defect was calculated, though in a crystal with a gap a charged one may cost less.", "An element's sites are numbered in the order in which the structure lists them.", "The remaining notes are on the crystal's structure and ground state.", "In our tests on thirteen oxides of pentavalent V, the gap in r²SCAN was from 13% narrower than the measured one to 30% wider, and more often wider."], "caution": "The crystal's structure or ground state is in some doubt; see the notes after the results.", "values": {"formation_energy_with_its_atom_put_in_its_element_eV": 4.14, "the_same_with_no_atom_moved_eV": 4.56, "may_be_in_an_excited_spin_state": true, "element_as": "O₂ molecules", "change_of_net_moment_muB": null}, "structure": {"cell": {"a": 10.114, "b": 3.636, "c": 7.132, "beta": 103.49}, "sites": [["Ca", "2a", 0, 0, 0], ["V", "4i", 0.2363, 0, 0.6712], ["O", "4i", 0.0903, 0, 0.7284], ["O", "4i", 0.246, 0, 0.3964], ["O", "4i", 0.3601, 0, 0.8739]], "relaxed_in": "r²SCAN", "starting_structure": "a calculated one from the Materials Project"}, "ground_state": {"method": "r²SCAN", "program": "dft", "energy_above_hull_meV_per_atom": 0, "magnetic_order": "none"}, "notes_on_the_results": {"notes": ["Of the sites that DFT relaxed, the cheapest is O1.", "Relaxing moves the nearest atom, V, by 0.26 Å outwards.", "The crystal's gap in r²SCAN is 3.20 eV, and the vacancy leaves 2.0 electrons in it, about 2.5 eV above the valence band.", "A learned potential (PET-OMat) gave DFT its first guesses, and found no other low minimum by pushing the atoms around this vacancy. Also relaxed: O2 from a pushed guess, 0.07 eV higher (its largest move is O's 1.17 Å and its highest filled level lies about 2.5 eV above the valence band); O2 from its first guess, 0.11 eV higher (its largest move is O's 0.21 Å and its highest filled level lies about 2.2 eV above the valence band); O3 from its first guess, 0.48 eV higher (its largest move is O's 0.33 Å, its tightest new contact is Ca–O at 2.75 Å and its highest filled level lies about 2.8 eV above the valence band); O3 from a pushed guess, 0.86 eV higher.", "Only parallel spins were started, and gave 2.0 μB. Opposed ones may lie lower, as they did by 0.4 eV in our one such test, so the moment isn't settled, and the energy may be too high.", "The remaining notes are on the crystal's structure and ground state.", "Only estimates put some other structures of this formula higher, so one may still be lower. They rest partly on a stored DFT result in the DFT code's r²SCAN, and partly on a structure that a learned potential relaxed, and DFT didn't."]}, "run_times": {"this_property": ["The learned potential PET-OMat, relaxations of a supercell with a vacancy (71 atoms, 3 defect positions): 4.3 min on 16 vCPUs (AMD EPYC).", "r²SCAN relaxation in a fixed cell, 11 runs (9 k-points): from 1.8 min (72 atoms, 4 steps) to 14 min (71 atoms, spin-polarised, 14 steps) on 16 vCPUs (AMD EPYC), summing to 71 min.", "r²SCAN single point, 19 runs (71 atoms): from 40 s (18 k-points) to 5.2 min (9 k-points, spin-polarised) on 16 vCPUs, summing to 36 min.", "r²SCAN single point, 2 runs (9 atoms): 4 s (144 k-points) and 6 s (72 k-points) on 4 vCPUs (AMD EPYC).", "Together these used 30 vCPU-hours.", "Its runs, timed or not, include those on the perfect crystal, but not any shared ones behind its element's energy."]}}